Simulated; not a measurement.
{"formula": "AlSnAsO6", "space_group": "P-31c", "property": "elastic stiffness", "method": {"name": "r²SCAN, from the stresses under strains of about 1% with the atoms relaxed, at 0 K", "program": "dft", "known_error": "In our tests of r²SCAN on semiconductors and insulators without moments, the bulk modulus was typically 6% from the measured one (167 crystals), and the shear modulus 4%, mostly too high (57)."}, "notes": ["The constants are the independent ones, in Voigt's notation, with x along a and y in the plane of a and b.", "The first three moduli are a polycrystal's, as Hill's means of Reuss's and Voigt's bounds, and they give the sound speeds and the Debye temperature. The hydrostatic bulk modulus is a single crystal's, in the limit of zero pressure. The minimum conductivity is Cahill's estimate of what vibrations alone would carry in the same solid fully disordered, at high temperature, and isn't the crystal's.", "An elastically stable crystal can still have unstable vibrations.", "The values leave out spin–orbit coupling.", "The remaining notes are on the crystal's structure and ground state.", "The gap in r²SCAN is typically 20 to 30% too narrow, by our tests."], "values": {"bulk_modulus_GPa": 228, "shear_modulus_GPa": 136, "young_modulus_GPa": 341, "poisson_ratio": 0.25, "elastically_stable": true, "elastic_constants_GPa": {"C11": 430, "C12": 149, "C13": 140, "C33": 345, "C44": 145, "C15": 19.2}, "density_g_per_cm3": 5.94, "hydrostatic_bulk_modulus_GPa": 226, "bulk_modulus_bounds_GPa": [226, 229], "shear_modulus_bounds_GPa": [135, 138], "universal_anisotropy_index": 0.13, "bulk_over_shear_modulus": 1.67, "young_moduli_along_x_y_z_GPa": [346, 346, 277], "linear_compressibilities_along_x_y_z_per_TPa": [1.28, 1.28, 1.87], "longitudinal_sound_speed_km_per_s": 8.3, "transverse_sound_speed_km_per_s": 4.79, "mean_sound_speed_km_per_s": 5.32, "debye_temperature_K": 739, "minimum_lattice_thermal_conductivity_W_per_m_K": 2.2}, "structure": {"cell": {"a": 4.817, "c": 8.808}, "sites": [["Al", "2c", "1/3", "2/3", 0.25], ["Sn", "2b", 0, 0, 0], ["As", "2d", "2/3", "1/3", 0.25], ["O", "12i", 0.0083, 0.3596, 0.6356]], "relaxed_in": "r²SCAN", "starting_structure": "a calculated one from the Alexandria database"}, "ground_state": {"method": "r²SCAN", "program": "dft", "energy_above_hull_meV_per_atom": 11, "magnetic_order": "none"}, "run_times": {"this_property": ["r²SCAN relaxation in a fixed cell for the elastic constants, 4 runs (18 atoms, 144 k-points, 5 steps): 15 to 21 s each on 16 vCPUs (AMD EPYC), summing to 73 s."]}}